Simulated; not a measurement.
{"formula": "SrRh4As2", "space_group": "P4_2/mnm", "property": "electric field gradients and quadrupole couplings", "method": {"name": "r²SCAN", "program": "dft", "known_error": "In our tests on 74 crystals, 83 quadrupole couplings of various elements lay typically 10% from the measured ones, and within 25% four times in five, though small ones can be far off."}, "notes": ["The gradients are for atoms at rest. Vzz is the tensor's principal value of largest size. A coupling is the size of eQVzz/h, for the isotope's tabulated quadrupole moment Q (Stone, IAEA, INDC(NDS)-0833, 2021)."], "caution": "Some of these results are doubtful; see the notes after them.", "values": {"sites": {"Sr": {"Vzz_1e21_V_per_m2": -4.75, "asymmetry": 0.41, "isotope": "87Sr", "quadrupole_coupling_size_MHz": 35.0, "highest_NQR_line_MHz": 5.75}, "Rh": {"Vzz_1e21_V_per_m2": -4.85, "asymmetry": 0.56}, "As": {"Vzz_1e21_V_per_m2": -2.93, "asymmetry": 0.17, "Vzz_axis": "along c", "isotope": "75As", "quadrupole_coupling_size_MHz": 22.0, "highest_NQR_line_MHz": 11.1}}}, "structure": {"cell": {"a": 7.83, "c": 3.824}, "sites": [["Sr", "2a", 0, 0, 0], ["Rh", "8i", 0.1615, 0.5767, 0], ["As", "4f", 0.2711, 0.2711, 0]], "relaxed_in": "r²SCAN", "starting_structure": "a calculated one from the Alexandria database"}, "ground_state": {"method": "r²SCAN", "program": "dft", "energy_above_hull_meV_per_atom": 18, "magnetic_order": "none"}, "notes_on_the_results": {"notes": ["By Löwdin's projections, As's p orbital along the axis of Vzz holds 1.17 electrons, and the two across it 1.16 each on average. These counts move charge from anions to cations, so they compare only between sites with like neighbours, and to about 0.03 electron. In our tests an imbalance of under 0.2 electron followed the gradient poorly.", "At Sr and Rh, a coarser mesh of k-points may change the gradient by up to a quarter, or by 0.04 × 10²¹ V/m² where it is small."]}, "run_times": {"this_property": ["r²SCAN single point with electric field gradients (14 atoms, 792 k-points): 16 s on 16 vCPUs (AMD EPYC).", "r²SCAN single point with electric field gradients (14 atoms, 400 k-points): 36 s on 4 vCPUs (AMD EPYC).", "r²SCAN single point (14 atoms, 400 k-points): 56 s on 4 vCPUs (AMD EPYC).", "Together these used 10 vCPU-minutes."]}}